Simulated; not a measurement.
{"formula": "SrSnV2O8", "space_group": "C2/c", "property": "electric field gradients and quadrupole couplings", "method": {"name": "r²SCAN", "program": "dft", "known_error": "In our tests on 74 crystals, 83 quadrupole couplings of various elements lay typically 10% from the measured ones, and within 25% four times in five, though small ones can be far off."}, "notes": ["The gradients are for atoms at rest. Vzz is the tensor's principal value of largest size. A coupling is the size of eQVzz/h, for the isotope's tabulated quadrupole moment Q (Stone, IAEA, INDC(NDS)-0833, 2021). A site's number counts its element's sites in the structure's order.", "Spin–orbit coupling is left out, which can move the gradients at and beside Sn. In our tests it moved some heavy elements' by next to nothing, and Bi's in Bi₂Se₃ by over half.", "The remaining notes are on the crystal's structure and ground state.", "In our tests on thirteen oxides of pentavalent V, the gap in r²SCAN was from 13% narrower than the measured one to 30% wider, and more often wider."], "structure": {"cell": {"a": 16.718, "b": 5.669, "c": 8.583, "beta": 118.91}, "sites": [["Sr", "4e", 0, 0.6724, 0.25], ["Sn", "4c", 0.25, 0.25, 0], ["V", "8f", 0.1404, 0.2327, 0.2611], ["O", "8f", 0.0396, 0.2804, 0.087], ["O", "8f", 0.1375, 0.0408, 0.8557], ["O", "8f", 0.1589, 0.4722, 0.4033], ["O", "8f", 0.2254, 0.2254, 0.2083]], "relaxed_in": "r²SCAN", "starting_structure": "a guess, made by putting other elements into another crystal's structure, and relaxing or resizing it with learned potentials"}, "values": {"sites": {"Sr": {"Vzz_1e21_V_per_m2": -6.25, "asymmetry": 0.32, "isotope": "87Sr", "quadrupole_coupling_size_MHz": 46.1, "highest_NQR_line_MHz": 7.62}, "Sn": {"Vzz_1e21_V_per_m2": 3.3, "asymmetry": 0.64}, "V": {"Vzz_1e21_V_per_m2": 1.9, "asymmetry": 0.65, "Vzz_axis": "at 63° to its shortest bond (to O)", "isotope": "51V", "quadrupole_coupling_size_MHz": 2.39, "highest_NQR_line_MHz": 0.49}, "O1": {"Vzz_1e21_V_per_m2": -0.65, "asymmetry": 0.76, "isotope": "17O", "quadrupole_coupling_size_MHz": 0.403, "highest_NQR_line_MHz": 0.111}, "O2": {"Vzz_1e21_V_per_m2": 5.58, "asymmetry": 0.42, "isotope": "17O", "quadrupole_coupling_size_MHz": 3.45, "highest_NQR_line_MHz": 1.0}, "O3": {"Vzz_1e21_V_per_m2": 6.05, "asymmetry": 0.28, "isotope": "17O", "quadrupole_coupling_size_MHz": 3.75, "highest_NQR_line_MHz": 1.11}, "O4": {"Vzz_1e21_V_per_m2": 5.28, "asymmetry": 0.09, "isotope": "17O", "quadrupole_coupling_size_MHz": 3.27, "highest_NQR_line_MHz": 0.979}}}, "ground_state": {"method": "r²SCAN", "program": "dft", "energy_above_hull_meV_per_atom": 0, "magnetic_order": "none"}, "notes_on_the_results": {"notes": ["By Löwdin's projections, V's d orbitals hold 3.26 electrons, and dxy + dx²−y² − (dxz + dyz)/2 − dz² is +0.03, with z along the axis of Vzz. These counts move charge from anions to cations, so they compare only between sites with like neighbours, and to about 0.03 electron. A positive imbalance makes Vzz more positive, but uneven p orbitals, which aren't counted, often outweigh it."]}, "run_times": {"this_property": ["r²SCAN single point with electric field gradients (24 atoms, 120 k-points): 15 s on 16 vCPUs (AMD EPYC).", "r²SCAN single point (24 atoms, 120 k-points): 24 s on 16 vCPUs (AMD EPYC).", "Together these used 10 vCPU-minutes."]}}